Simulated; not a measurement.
{"property": "binding energies and charge levels of a defect pair", "host": "β-Ga₂O₃", "formula": "Ga2O3", "space_group": "C2/m", "defect": "Mg on a site of Ga next to Zn on a site of Ga", "symbol": "Mg_Ga–Zn_Ga", "method": "The defects' values and the gaps are calculated by DFT, and not measured. The main ones are the hybrid HSE06's, with PBE0's and r²SCAN's beside them where those were obtained. The program is the DFT code (and for some runs version 0.2.0), a plane-wave PAW code, at 420 eV, with one mean-value k-point in each supercell. In every functional the cell is held at r²SCAN's lattice, and the host's sites and the distances between them are r²SCAN's. At each charge r²SCAN relaxed many starts in the small cell (sites, bonds made or broken, spins and random moves), and the best of those in the main cell. HSE06 then relaxed the best few at the charges that might be stable, with further starts where a carrier might settle on one atom. PBE0, whose gap is wider, relaxed HSE06's lowest states again. Charged cells have Kumagai and Oba's correction (Phys. Rev. B 89, 195205), by our own code, with the static permittivity. Band edges are the perfect crystal's in the same functional, a hybrid's from a coarse mesh plus r²SCAN's change to a fine one, and they aren't shifted to the measured gap. As a check of the size, r²SCAN's lowest structures were relaxed again in the large cell. There is no spin–orbit coupling, dispersion term or vibrational energy. Each run's spin is collinear and fixed. Open shells with no net spin were tried only on dangling bonds in a covalent crystal, or where some moments had turned over by themselves. Holes on separate anions were mostly tried only with parallel spins, so their net spin is undecided.", "known_error": "Against 60 measured levels of pairs, most of them in Si and none a deep one in an oxide, this method's HSE06 missed by 0.09 eV on average and by at most 0.42, so close levels or spins may be in the wrong order, and 14 of the 60 came out metastable or at or beyond a band's edge. Against 18 measured binding energies HSE06 missed by 0.21 eV on average and by at most 0.74, nearly always binding too strongly. Other functionals' values weren't checked against measurements. Levels in wide-gap oxides and nitrides are probably less sure, since they move with the share of exact exchange. The large cell moved about 95% of r²SCAN's levels and bindings by 0.09 eV or less, though it tends to move a layered host's further. Searching 61 defects again, with three times the random moves, found a lower state in HSE06 for 5 of them, by 0.2 to 0.5 eV, and at 7 of 183 stable charges.", "definitions": "The two parts are nearest neighbours of their kinds of site, and an interstitial lies beside its partner or on an atom beside it. A binding energy is the separate parts' energy less the pair's, so it's positive where they attract. At a fixed charge the parts share it in the cheapest way that their counted states allow, which may leave a hole (h⁺) or an electron (e⁻) to the crystal. At a given Fermi level each has its own stable charge, and electrons come and go at that level. A neutral defect is the lowest of its neutral state and its charged ones with their carriers given to the crystal, at the band's edge or self-trapped. Each charge has the lowest sites, shape and spin that were found for it, so a level may join states on unlike sites. Levels are thermodynamic. Stable charges, structures and unlabelled values are HSE06's. A level at or just beyond an edge is of a localised state, and may lie inside the real gap, above all where HSE06's is too narrow. Another functional's values are for the same charges, from its own valence band, and may lie outside its own gap. They're left out where no such state was obtained in it, or its lowest isn't counted. A state isn't counted if a carrier has over 30% of its weight spread on the far half of the atoms, so shallow, hydrogen-like levels are missing, and such a donor or acceptor shows as charged across the gap. Nor is one in which the host breaks down at an extreme charge, by joining its anions with more holes than the parts bring or by further atoms leaving their sites, though most that have a milder charge's shape do count, as do most pairs with v_O at +2. Such states weren't searched in full. A state's energy is its cell's less the perfect cell's, with its electrons exchanged at the valence band's top and no reservoir for its atoms. Its nearest atoms are in Å from its middle. An atom's moment is the spin in its share of the cell, which can be a neighbour's dangling bond's. A small v is a vacancy.", "notes_with_values_in_HSE06_unless_they_name_another_method": ["Some of these results are doubtful; see the notes after them."], "band_gap_eV": {"HSE06": 4.18, "PBE0": 4.9, "r2SCAN": 3.03}, "binding_energies": {"at_fixed_charge": [{"reaction": "Mg_Ga(0) + Zn_Ga(+1) → Mg_Ga–Zn_Ga(+1)", "binding_eV": {"HSE06": 0.4, "PBE0": 0.41, "r2SCAN": 0.14}}, {"reaction": "Mg_Ga(0) + Zn_Ga(0) → Mg_Ga–Zn_Ga(0)", "binding_eV": {"HSE06": 0.39, "PBE0": 0.38, "r2SCAN": 0.2, "r2SCAN_in_the_large_cell": 0.2}}, {"reaction": "Mg_Ga(-1) + Zn_Ga(0) → Mg_Ga–Zn_Ga(-1)", "binding_eV": {"HSE06": 0.19, "PBE0": 0.19, "r2SCAN": 0.1, "r2SCAN_in_the_large_cell": 0.09}}, {"reaction": "Mg_Ga(-1) + Zn_Ga(-1) → Mg_Ga–Zn_Ga(-2)", "binding_eV": {"HSE06": -0.43, "PBE0": -0.43, "r2SCAN": -0.42, "r2SCAN_in_the_large_cell": -0.41}}], "by_fermi_level_in_HSE06": [{"fermi_level": "the host's own trapped hole's", "reaction": "Mg_Ga(+1) + Zn_Ga(+1) + e⁻ → Mg_Ga–Zn_Ga(+1)", "binding_eV": {"HSE06": 0.25}}, {"fermi_level": "mid-gap", "reaction": "Mg_Ga(-1) + Zn_Ga(-1) → Mg_Ga–Zn_Ga(-2)", "binding_eV": {"HSE06": -0.43}}, {"fermi_level": "the conduction band's bottom", "reaction": "Mg_Ga(-1) + Zn_Ga(-1) → Mg_Ga–Zn_Ga(-2)", "binding_eV": {"HSE06": -0.43}}], "between_neutral_defects_in_HSE06": {"binding_eV": {"HSE06": 0.39}, "with_their_carriers_in_the_crystal": []}, "further_apart_in_r2SCAN": {"charge": -2, "about": "Some pairings beyond nearest neighbours, on the nearest pair's kinds of site, each relaxed once at its spin, with no search. A negative energy means that it's bound more strongly.", "pairings": [{"sites_apart_Å": 4.47, "energy_above_the_nearest_pair_eV": {"r2SCAN": -0.11}}]}}, "stable_charges_in_HSE06": [1, 0, -1, -2], "charge_transition_levels": [{"transition": "(+1/0)", "above_valence_band_eV": {"HSE06": 0.68, "PBE0": 1.07, "r2SCAN": -0.09}, "below_conduction_band_in_HSE06_eV": 3.5}, {"transition": "(0/-1)", "above_valence_band_eV": {"HSE06": 0.99, "PBE0": 1.37, "r2SCAN": 0.34, "r2SCAN_in_the_large_cell": 0.35}, "below_conduction_band_in_HSE06_eV": 3.19}, {"transition": "(-1/-2)", "above_valence_band_eV": {"HSE06": 1.6, "PBE0": 1.98, "r2SCAN": 0.91, "r2SCAN_in_the_large_cell": 0.91}, "below_conduction_band_in_HSE06_eV": 2.59}], "parts_alone": {"Mg_Ga": {"stable_charges_in_HSE06": [1, 0, -1], "charge_transition_levels": [{"transition": "(+1/0)", "above_valence_band_eV": {"HSE06": 0.39, "PBE0": 0.77}, "below_conduction_band_in_HSE06_eV": 3.79}, {"transition": "(0/-1)", "above_valence_band_eV": {"HSE06": 0.79, "PBE0": 1.18, "r2SCAN": 0.24, "r2SCAN_in_the_large_cell": 0.24}, "below_conduction_band_in_HSE06_eV": 3.4}]}, "Zn_Ga": {"stable_charges_in_HSE06": [1, 0, -1], "charge_transition_levels": [{"transition": "(+1/0)", "above_valence_band_eV": {"HSE06": 0.67, "PBE0": 1.05, "r2SCAN": -0.02, "r2SCAN_in_the_large_cell": -0.01}, "below_conduction_band_in_HSE06_eV": 3.51}, {"transition": "(0/-1)", "above_valence_band_eV": {"HSE06": 0.98, "PBE0": 1.36, "r2SCAN": 0.4, "r2SCAN_in_the_large_cell": 0.41}, "below_conduction_band_in_HSE06_eV": 3.21}]}}, "states": [{"method": "HSE06", "charge": 1, "stable_for_fermi_levels_eV": [0.0, 0.68], "net_spin_μB": 1, "structure": "One Mg lies on a 6-fold site of Ga, with 6 O at 1.98 to 2.27 Å. One Zn lies on a 4-fold site of Ga, with 4 O at 1.83 to 2.22 Å. Those two atoms are 3.42 Å apart. Of the host's other atoms, these have drawn together: O–O from 2.81 to 1.46 Å. Its largest moments, in μB, are 0.71 on O and 0.23 on O.", "energy_eV": {"HSE06": 2327.274}, "of_which_Kumagai_Oba_correction_eV": 0.09, "nearest_atoms": ["Mg 0.70 -0.79 -1.35", "Zn -0.70 0.79 1.35", "O -0.54 0.73 3.18", "O 0.52 0.79 -0.03", "O 0.85 -2.35 -2.56", "O 0.80 0.78 -2.58", "O 2.58 -0.81 -0.64", "O -1.93 2.30 0.86", "O 0.46 -2.38 0.03", "O -1.83 -0.84 0.35", "O -1.55 -0.82 -1.09", "O -1.44 2.27 -1.44"], "next_state_found": {"method": "HSE06", "higher_by_eV": {"HSE06": 0.21}, "net_spin_μB": 3, "structure": "One Mg lies on a 6-fold site of Ga, with 6 O at 2.00 to 2.13 Å. One Zn lies on a 4-fold site of Ga, with 4 O at 1.86 to 1.95 Å. Those two atoms are 3.50 Å apart. Its largest moments, in μB, are 0.86 on O, 0.78 on O, 0.68 on O and 0.27 on O."}}, {"method": "HSE06", "charge": 0, "stable_for_fermi_levels_eV": [0.68, 0.99], "net_spin_μB": 2, "structure": "One Mg lies on a 6-fold site of Ga, with 6 O at 2.01 to 2.13 Å. One Zn lies on a 4-fold site of Ga, with 4 O at 1.85 to 2.01 Å. Those two atoms are 3.59 Å apart. Its largest moments, in μB, are 0.80 on O, 0.73 on O and 0.20 on O.", "energy_eV": {"HSE06": 2327.958}, "of_which_Kumagai_Oba_correction_eV": 0, "nearest_atoms": ["Mg -1.59 -0.76 -0.34", "Zn 1.59 0.76 0.34", "O 1.88 0.76 2.17", "O 2.84 0.76 -1.08", "O 0.47 -0.81 -0.08", "O -1.86 -2.34 0.87", "O 0.44 2.33 -0.15", "O -1.81 0.84 0.85", "O -3.48 -0.75 -1.07", "O -1.36 -2.35 -1.74", "O -1.40 0.83 -1.74", "O 0.95 2.29 -2.51"], "next_state_found": {"method": "HSE06", "higher_by_eV": {"HSE06": 0.03}, "net_spin_μB": 0, "structure": "One Mg lies on a 6-fold site of Ga, with 6 O at 1.99 to 2.26 Å. One Zn lies on a 4-fold site of Ga, with 4 O at 1.87 to 2.24 Å. Those two atoms are 3.48 Å apart. Of the host's other atoms, these have drawn together: O–O from 2.81 to 1.46 Å."}}, {"method": "HSE06", "charge": -1, "stable_for_fermi_levels_eV": [0.99, 1.6], "net_spin_μB": 1, "structure": "One Mg lies on a 6-fold site of Ga, with 6 O at 2.01 to 2.14 Å. One Zn lies on a 4-fold site of Ga, with 4 O at 1.89 to 1.99 Å. Those two atoms are 3.53 Å apart. Its largest moments, in μB, are 0.81 on O.", "energy_eV": {"HSE06": 2328.947}, "of_which_Kumagai_Oba_correction_eV": 0.196, "nearest_atoms": ["Mg -1.54 -0.80 -0.33", "Zn 1.54 0.80 0.33", "O 1.95 0.72 2.18", "O 0.42 2.30 -0.01", "O 2.87 0.72 -1.07", "O 0.51 -0.86 -0.06", "O -1.84 0.78 0.88", "O -1.82 -2.38 0.88", "O -3.43 -0.80 -1.06", "O -1.32 0.78 -1.74", "O -1.32 -2.39 -1.74"], "next_state_found": {"method": "HSE06", "higher_by_eV": {"HSE06": 0.13}, "net_spin_μB": 1, "structure": "One Mg lies on a 6-fold site of Ga, with 6 O at 1.99 to 2.12 Å. One Zn lies on a 6-fold site of Ga, with 6 O at 1.99 to 2.16 Å. Those two atoms are 3.16 Å apart. Its largest moments, in μB, are 0.86 on O."}}, {"method": "HSE06", "charge": -2, "stable_for_fermi_levels_eV": [1.6, 4.18], "net_spin_μB": 0, "structure": "One Mg lies on a 6-fold site of Ga, with 6 O at 2.00 to 2.18 Å. One Zn lies on a 4-fold site of Ga, with 4 O at 1.93 Å. Those two atoms are 3.41 Å apart.", "energy_eV": {"HSE06": 2330.544}, "of_which_Kumagai_Oba_correction_eV": 0.698, "nearest_atoms": ["Mg 0.75 -0.75 -1.34", "Zn -0.75 0.75 1.34", "O -0.28 0.75 3.21", "O 0.65 0.83 0.01", "O -1.81 -0.84 1.06", "O -1.82 2.33 1.05", "O -1.22 -0.77 -1.71", "O 1.13 -2.36 -2.53", "O 1.17 0.82 -2.57", "O 2.70 -0.80 -0.60", "O 0.58 -2.37 0.10"], "next_state_found": {"method": "HSE06", "higher_by_eV": {"HSE06": 0.04}, "net_spin_μB": 0, "structure": "One Zn lies on a 6-fold site of Ga, with 6 O at 2.02 to 2.24 Å. One Mg lies on a 6-fold site of Ga, with 6 O at 2.01 to 2.17 Å. Those two atoms are 3.08 Å apart."}}], "search": {"charges_tried": [-4, -3, -2, -1, 0, 1, 2], "r2SCAN_relaxations_in_the_small_cell": 432, "r2SCAN_relaxations_in_the_main_cell": 39, "HSE06_relaxations": 37}, "host_crystal": {"lattice": "relaxed in r²SCAN", "primitive_cell_Å": ["0.0000 3.0389 0.0000", "-1.3883 0.0000 5.6397", "6.1273 -1.5195 0.0024"], "atoms_Å": ["Ga 0.7000 0.0000 1.6630", "Ga 4.0390 1.5195 3.9792", "Ga 3.9246 0.0000 1.0480", "Ga 0.8144 1.5195 4.5941", "O 1.1667 0.0000 3.4363", "O 3.5723 1.5195 2.2059", "O 2.0360 0.0000 0.3591", "O 2.7030 1.5195 5.2830", "O 5.0319 0.0000 4.2674", "O -0.2929 1.5195 1.3748"], "static_permittivity_in_r2SCAN_xx_yy_zz": [10.2, 10.4, 12.2], "supercells": {"small": {"atoms": 80, "nearest_image_Å": 9.5}, "main": {"atoms": 170, "nearest_image_Å": 12.6, "matrix": [[-2, -2, -1], [-4, 1, 0], [1, -1, -2]], "k_point": [0.23, -0.188, -0.083]}, "large": {"atoms": 340, "nearest_image_Å": 16.3}}}, "notes_on_the_results": {"notes_with_values_in_HSE06_unless_they_name_another_method": ["Mg_Ga–Zn_Ga(+1) has more bonds between the host's anions than at -2, so its further holes may be held by the rearranged host as much as by the defect.", "Mg_Ga–Zn_Ga(0) has another spin within 0.1 eV, so its spin is undecided.", "In HSE06 the host traps a hole by itself, 0.24 eV from the band's edge, so a further one that a defect holds no more than 0.05 eV deeper isn't counted."]}, "run_times": ["search of many r²SCAN relaxations, four at a time, in the small cell, 9 runs (80 atoms): 528 to 2,696 s each on 16 vCPUs (AMD EPYC, Intel Xeon).", "r²SCAN relaxation, in the main cell, 41 runs: 52 to 300 s each on 8 vCPUs (AMD EPYC, Intel Xeon).", "HSE06 band edges, in the primitive cell (10 atoms): 16 s on 32 vCPUs (AMD EPYC).", "r²SCAN band edges, in the primitive cell, 2 runs (10 atoms): 4 to 44 s each on 32 vCPUs (AMD EPYC).", "HSE06 relaxation, in the main cell, 38 runs: 7 to 35 s each on one H100.", "r²SCAN relaxation, in the large cell: 58 s on 32 vCPUs (AMD EPYC).", "r²SCAN relaxation, in the large cell, 5 runs: 7 to 12 s each on one H100.", "PBE0 relaxation, in the main cell, 6 runs: 6 to 11 s each on one H100.", "PBE0 band edges, in the primitive cell (10 atoms): 13 s on 32 vCPUs (AMD EPYC)."]}